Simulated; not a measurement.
{"formula": "C6H6BiCl4N3", "space_group": "P-1", "property": "Bader charges", "method": {"name": "r²SCAN+rVV10, with Bader's analysis of the density", "program": "our DFT code", "known_error": "In our tests on over 100 crystals, our DFT code's and VASP's mean charges of an element differed by 0.01 e in the median, and by about 0.3 e at most, in perchlorates, where our DFT code's match a calculation with all the electrons."}, "notes": ["Sites are numbered by element in the order of the structure's list, and are given only where an element's atoms differ by 0.05 e or more.", "A Bader charge is not an oxidation state: in a salt it's usually smaller, and in an alloy it also counts how the atoms share the space.", "Our own script averages the atoms' charges, and gives any maximum of the density on a bond between two like atoms of a non-metal or metalloid to those atoms.", "The values leave out spin–orbit coupling."], "caution": "The crystal's structure or ground state is in some doubt; see the notes after the results.", "structure": {"cell": {"a": 7.289, "b": 8.014, "c": 10.21, "alpha": 83.65, "beta": 79.38, "gamma": 84.69}, "sites": [["Bi", "2i", 0.2155, 0.0814, 0.0887], ["C", "2i", 0.1753, 0.3673, 0.639], ["C", "2i", 0.2025, 0.3987, 0.498], ["C", "2i", 0.2178, 0.4801, 0.7199], ["C", "2i", 0.2722, 0.5451, 0.4313], ["C", "2i", 0.2905, 0.6271, 0.6526], ["C", "2i", 0.3158, 0.6592, 0.5126], ["N", "2i", 0.3549, 0.7634, 0.6937], ["N", "2i", 0.3908, 0.8114, 0.4864], ["N", "2i", 0.415, 0.8733, 0.5945], ["H", "2i", 0.1182, 0.2504, 0.6848], ["H", "2i", 0.1651, 0.3048, 0.4405], ["H", "2i", 0.1966, 0.4568, 0.8279], ["H", "2i", 0.2914, 0.5697, 0.3233], ["H", "2i", 0.3598, 0.7886, 0.7886], ["H", "2i", 0.4323, 0.8778, 0.3957], ["Cl", "2i", 0.0545, 0.0298, 0.3315], ["Cl", "2i", 0.0936, 0.7702, 1.0002], ["Cl", "2i", 0.3267, 0.3624, 0.1187], ["Cl", "2i", 0.4707, 0.0934, 0.8289]], "relaxed_in": "r²SCAN+rVV10", "starting_structure": "a measured one from the Crystallography Open Database"}, "values": {"mean_charges_e": {"Bi": 1.72, "C": 0.14, "N": -0.51, "H": 0.25, "Cl": -0.64}, "charges_of_unlike_sites_e": {"C1": -0.01, "C2": -0.02, "C3": 0.04, "C4": 0.03, "C5": 0.42, "C6": 0.42, "N1": -0.77, "N2": -0.78, "N3": 0.01, "H1": 0.1, "H2": 0.1, "H3": 0.13, "H4": 0.12, "H5": 0.53, "H6": 0.54, "Cl1": -0.62, "Cl2": -0.65, "Cl3": -0.61, "Cl4": -0.68}, "mean_basin_volumes_Å3": {"Bi": 21.0, "C": 10.5, "N": 12.0, "H": 5.3, "Cl": 34.1}}, "ground_state": {"method": "r²SCAN+rVV10", "program": "our DFT code", "energy_above_hull_meV_per_atom": 212, "magnetic_order": "none"}, "notes_on_the_results": {"notes": ["The remaining notes are on the crystal's structure and ground state.", "Spin–orbit coupling narrows the gap in r²SCAN+rVV10 little, if at all. In our tests on such compounds of Pb, Bi or Po, that gap was typically 20 to 30% narrower than HSE06's, which may itself be too wide."]}, "run_times": {"this_property": ["Our DFT code, r²SCAN+rVV10 single point with Bader charges (40 atoms, 72 k-points): 39 s on 16 vCPUs (AMD EPYC)."]}}